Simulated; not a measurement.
{"formula": "PtSn", "space_group": "P6_3/mmc", "property": "vacancy", "of": {"defect": "Pt vacancy", "charge": 0}, "method": {"name": "r²SCAN supercell, relaxed in a fixed cell", "program": "dft", "known_error": "In 25 pure metals the vacancy's energy was 0.3 eV from the measured one on average and up to 1.1 eV off; no alloy or metallic compound was checked, and of magnetic compounds only two oxides, whose O vacancies were 0.3 and 0.9 eV too high."}, "notes": ["It is in a supercell of 48 atoms that repeats every 9.9 Å.", "In the compound the chemical potential of Pt is at most its element's, and wherever it is lower, the vacancy costs less by as much.", "The values leave out spin–orbit coupling."], "values": {"formation_energy_with_its_atom_put_in_its_element_eV": 1.46, "the_same_with_no_atom_moved_eV": 1.67, "element_as": "fcc Pt (space group Fm-3m)", "change_of_net_moment_muB": 0.0}, "structure": {"cell": {"a": 4.138, "c": 5.475}, "sites": [["Pt", "2a", 0, 0, 0], ["Sn", "2c", "1/3", "2/3", 0.25]], "relaxed_in": "r²SCAN", "starting_structure": "a measured one from the Crystallography Open Database"}, "ground_state": {"method": "r²SCAN", "program": "dft", "energy_above_hull_meV_per_atom": 0, "magnetic_order": "none"}, "notes_on_the_results": {"notes": ["Relaxing moves the nearest atoms: 2 Pt by 0.03 Å inwards on average; 6 Sn by 0.06 Å inwards on average.", "A learned potential (PET-OMat) gave DFT its first guess, and found no other low minimum by pushing the atoms around this vacancy."]}, "run_times": {"this_property": ["The learned potential PET-OMat, relaxations of a supercell with a vacancy (47 atoms, 1 defect position): 25 s on 16 vCPUs (AMD EPYC).", "r²SCAN relaxation in a fixed cell, 2 runs (3×3×3 k-mesh): 76 s (48 atoms, 4 steps) and 84 s (47 atoms, 3 steps) on 16 vCPUs (AMD EPYC).", "r²SCAN single point, 5 runs: from 21 s (47 atoms, 3×3×3 k-mesh) to 2.6 min (47 atoms, 175 k-points) on 16 vCPUs, summing to 6.5 min.", "r²SCAN single point (4 atoms, 324 k-points): 5 s on 4 vCPUs (AMD EPYC).", "Together these used 2.6 vCPU-hours.", "Its runs, timed or not, include those on the perfect crystal, but not any shared ones behind its element's energy."]}}